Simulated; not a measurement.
{"formula": "C18H8Ag3N3O3", "space_group": "C2/c", "property": "effective masses", "method": {"name": "r²SCAN+rVV10 without spin–orbit coupling or phonons, as the bare bands' conductivity masses, averaged over each edge's carriers at 300 K", "program": "The DFT code and BoltzTraP2 26.3.1"}, "notes": ["A carrier's mass is the harmonic mean over directions.", "The distance to the next band is the least at one k-point, among the states within 0.1 eV of the edge.", "Coordinates of k are in the reciprocal axes of the conventional cell.", "The remaining notes are on the crystal's structure and ground state.", "r²SCAN+rVV10 puts Cu's and Ag's filled d levels too high, so such a compound's gap is typically 0.6 to 1.1 eV too narrow, and can close."], "caution": "Some of these results are doubtful; see the notes after them.", "structure": {"cell": {"a": 19.241, "b": 13.38, "c": 6.727, "beta": 101.43}, "sites": [["Ag", "4e", 0, 0.0931, 0.25], ["Ag", "8f", 0.0934, 0.0633, 0.978], ["C", "8f", 0.1095, 0.0865, 0.3218], ["C", "8f", 0.108, 0.3569, 0.3866], ["C", "8f", 0.1306, 0.3898, 0.5851], ["C", "8f", 0.1566, 0.3398, 0.2632], ["C", "8f", 0.1741, 0.0961, 0.3825], ["C", "8f", 0.2022, 0.4057, 0.6628], ["C", "8f", 0.2209, 0.1598, 0.7832], ["C", "8f", 0.2285, 0.3557, 0.3404], ["C", "8f", 0.2473, 0.1109, 0.4573], ["O", "4e", 0, 0.8566, 0.25], ["O", "8f", 0.0271, 0.2843, 0.908], ["N", "4e", 0, 0.7598, 0.25], ["N", "8f", 0.1787, 0.1704, 0.8826], ["H", "8f", 0.0523, 0.3426, 0.329], ["H", "8f", 0.0922, 0.4014, 0.681], ["H", "8f", 0.1393, 0.3128, 0.1096], ["H", "8f", 0.22, 0.4299, 0.8181]], "relaxed_in": "r²SCAN+rVV10", "starting_structure": "a measured one from the Crystallography Open Database"}, "values": {"electron_mass_mₑ": 3.1, "electron_masses_by_direction_mₑ": {"at 16° from the normal to the bc plane": 1.6, "along b": 5.9, "at 16° from c": 6.2}, "electron_density_of_states_mass_mₑ": 3.5, "effective_density_of_conduction_states_at_300_K_per_cm3": 1.6e+20, "conduction_bottom_at": "Γ", "distance_to_the_next_conduction_band_eV": 0.03, "hole_mass_mₑ": 2.5, "hole_masses_by_direction_mₑ": {"at 33° from [101]": 1.6, "along b": 2.6, "at 19° from [10−1]": 5.8}, "hole_density_of_states_mass_mₑ": 2.5, "effective_density_of_valence_states_at_300_K_per_cm3": 9.8e+19, "valence_top_at": "zone-boundary point k = (1, 0, 0)", "distance_to_the_next_valence_band_eV": 0.13}, "ground_state": {"method": "r²SCAN+rVV10", "program": "dft", "energy_above_hull_meV_per_atom": 529, "magnetic_order": "none"}, "notes_on_the_results": {"on_the_method": {"known_error": "We have no test on bands as narrow as its electrons', whose masses depend strongly on the functional, and whose real carriers often hop as small polarons, while in our tests the holes' masses of nine semiconductors were 13% off HSE06's."}}, "run_times": {"this_property": ["r²SCAN+rVV10 single point with band energies, 6 runs (70 atoms, 12 k-points): from 14 s (bands at 8 k-points) to 3.0 min (bands at 262 k-points) on 16 vCPUs (AMD EPYC), summing to 8.3 min.", "BoltzTraP2, band interpolation and Boltzmann transport (70 atoms, 7 bands, 432 irreducible k-points): 11 s on 4 vCPUs (AMD EPYC).", "Together these used 2.2 vCPU-hours."]}}